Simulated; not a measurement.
{"formula": "MnRh4CuAl2", "space_group": "P4/mmm", "property": "electric field gradients and quadrupole couplings", "method": {"name": "r²SCAN", "program": "dft", "known_error": "In our tests on 74 crystals, none a known magnet or with a U, 83 quadrupole couplings lay typically 10% from the measured ones, but small ones can be far off, and in four salts with nearly degenerate d orbitals Fe's Mössbauer splittings were mostly 1.6 to 3 times too large."}, "notes": ["The gradients are for atoms at rest. Vzz is the tensor's principal value of largest size. A coupling is the size of eQVzz/h, for the isotope's tabulated quadrupole moment Q (Stone, IAEA, INDC(NDS)-0833, 2021). A site's number counts its element's sites in the structure's order.", "At Mn, Rh, Al1 and Al2, a coarser mesh of k-points may change the gradient by up to a quarter, or by 0.04 × 10²¹ V/m² where it is small.", "The remaining notes are on the crystal's structure and ground state.", "r²SCAN can give a metal moments that are too large, or that the real one lacks, and can choose the wrong order."], "caution": "Some of these results are doubtful; see the notes after them.", "values": {"sites": {"Mn": {"Vzz_1e21_V_per_m2": 0.08, "asymmetry": 0.19, "isotope": "55Mn", "quadrupole_coupling_size_MHz": 0.67, "highest_NQR_line_MHz": 0.2}, "Rh": {"Vzz_1e21_V_per_m2": -1.95, "asymmetry": 0.96}, "Cu": {"Vzz_1e21_V_per_m2": 0.24, "asymmetry": 0.55, "Vzz_axis": "along c", "isotope": "63Cu", "quadrupole_coupling_size_MHz": 1.29, "highest_NQR_line_MHz": 0.675}, "Al1": {"Vzz_1e21_V_per_m2": -0.22, "asymmetry": 0.36, "isotope": "27Al", "quadrupole_coupling_size_MHz": 0.774, "highest_NQR_line_MHz": 0.227}, "Al2": {"Vzz_1e21_V_per_m2": 0.22, "asymmetry": 0.32, "isotope": "27Al", "quadrupole_coupling_size_MHz": 0.769, "highest_NQR_line_MHz": 0.226}}}, "structure": {"cell": {"a": 4.214, "c": 5.961}, "sites": [["Mn", "1a", 0, 0, 0], ["Rh", "4i", 0, 0.5, 0.252], ["Cu", "1d", 0.5, 0.5, 0.5], ["Al", "1b", 0, 0, 0.5], ["Al", "1c", 0.5, 0.5, 0]], "relaxed_in": "r²SCAN", "starting_structure": "a calculated one from the Open Quantum Materials Database"}, "ground_state": {"method": "r²SCAN", "program": "dft", "energy_above_hull_meV_per_atom": 10, "magnetic_order": "antiferromagnetic"}, "notes_on_the_results": {"notes": ["At Cu, a coarser mesh of k-points changes the gradient by 16%.", "By Löwdin's projections, Cu's d orbitals hold 9.70 electrons, and dxy + dx²−y² − (dxz + dyz)/2 − dz² is 0.00, with z along the axis of Vzz. These counts move charge from anions to cations, so they compare only between sites with like neighbours, and to about 0.03 electron. A positive imbalance makes Vzz more positive, but uneven p orbitals, which aren't counted, often outweigh it.", "The gradients are those of the magnetic state, whose order, uneven filling of the orbitals or slight distortion can give a site a gradient or an asymmetry that the structure's symmetry forbids. Where it makes a site's atoms differ, the largest is given. Vzz runs from −1.95 to −1.62 at Rh. An NQR line leaves out the hyperfine field of that order, which would split it.", "Where the asymmetry is near 1, Vzz's sign and axis say little."]}, "run_times": {"this_property": ["r²SCAN single point with electric field gradients, 2 runs (16 atoms, spin-polarised): 35 s (432 k-points) and 75 s (864 k-points) on 16 vCPUs (AMD EPYC).", "r²SCAN single point (16 atoms, 432 k-points, spin-polarised): 44 s on 16 vCPUs (AMD EPYC).", "Together these used 41 vCPU-minutes."]}}